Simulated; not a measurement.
{"formula": "ScHfNi4Ga2", "space_group": "P-6m2", "property": "Bader charges", "method": {"name": "r²SCAN, with Bader's analysis of the density", "program": "our DFT code", "known_error": "In our tests on over 100 crystals, our DFT code's and VASP's mean charges of an element differed by 0.01 e in the median, and by about 0.3 e at most, in perchlorates, where our DFT code's match a calculation with all the electrons."}, "notes": ["A Bader charge is not an oxidation state: in a salt it's usually smaller, and in an alloy it also counts how the atoms share the space.", "Our own script averages the atoms' charges, and gives any maximum of the density on a bond between two like atoms of a non-metal or metalloid to those atoms.", "Electrons between the atoms, as in an electride, count as an atom's unless the density has a maximum there.", "The values leave out spin–orbit coupling."], "structure": {"cell": {"a": 4.04, "c": 8.031}, "sites": [["Sc", "1a", 0, 0, 0], ["Hf", "1d", "1/3", "2/3", 0.5], ["Ni", "2g", 0, 0, 0.3378], ["Ni", "2h", "1/3", "2/3", 0.1707], ["Ga", "2i", "2/3", "1/3", 0.246]], "relaxed_in": "r²SCAN", "starting_structure": "a calculated one from the Open Quantum Materials Database"}, "values": {"mean_charges_e": {"Sc": 1.6, "Hf": 1.69, "Ni": -0.82, "Ga": -0.01}, "mean_basin_volumes_Å3": {"Sc": 10.5, "Hf": 13.5, "Ni": 15.0, "Ga": 14.9}}, "ground_state": {"method": "r²SCAN", "program": "our DFT code", "energy_above_hull_meV_per_atom": 10, "magnetic_order": "none"}, "run_times": {"this_property": ["Our DFT code, r²SCAN single point with Bader charges (8 atoms, 864 k-points): 45 s on 4 vCPUs (AMD EPYC)."]}}